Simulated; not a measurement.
{"formula": "C9H4MnN2O4", "space_group": "P2_1/c", "property": "surface energy and band edges", "of": {"face": "(1 0 -2)", "termination": "OH, with H at 0.22 Å beneath it as cut"}, "method": {"name": "r²SCAN+rVV10 on a slab, with HSE06 for the band edges that are marked so", "program": "dft", "known_error": "Magnets with a gap are untested, and on ten faces of other crystals ionisation energies were on average 0.8 eV too low in r²SCAN and 0.4 eV off in HSE06, and up to 1.7 and 1.1 too low."}, "notes": ["The slab was started in the crystal's magnetic order, and no other was tried at the face.", "Layers, chains or molecules can stay where the learned potential left them, with forces under the limit, so the outer atoms' moves are unsure.", "The moments are sizes, for each element's outermost atoms, however deep those lie. Each is within a sphere whose radius is about 0.4 of its atom's shortest bond, so a change in that bond at the face changes the value by that alone.", "The cut breaks only hydrogen bonds, 3.8 H···O (1.73 Å) per nm², for the two new faces together.", "The slab's atoms weren't shaken in DFT, so any distortion that orders the orbitals at the face may have been missed. In our tests with a U on six faces whose ions have a choice of orbitals, shaking lowered two surface energies, by 12 and 23%.", "The slab is bare and stoichiometric. A learned potential (PET-OMat) chose its cut and starting positions, from which r²SCAN+rVV10 relaxed it, with its middle held. A reconstruction may have been missed.", "The remaining notes are on the crystal's structure and ground state.", "Without a U, the gap in r²SCAN+rVV10 of a compound with moments on an open d shell can be several times too narrow.", "r²SCAN+rVV10 can choose the wrong magnetic order, or give one to a crystal that really has none."], "structure": {"cell": {"a": 10.19, "b": 5.897, "c": 15.686, "beta": 122.75}, "sites": [["Mn", "4e", 0.0777, 0.2149, 0.3335], ["C", "4e", 0.142, 0.6034, 0.4787], ["C", "4e", 0.1853, 0.0726, 0.7017], ["C", "4e", 0.2506, 0.6381, 0.8086], ["C", "4e", 0.3463, 0.015, 0.7879], ["C", "4e", 0.3582, 0.0822, 0.0458], ["C", "4e", 0.3756, 0.689, 0.3431], ["C", "4e", 0.3882, 0.6183, 0.6026], ["C", "4e", 0.4649, 0.1696, 0.8135], ["C", "4e", 0.4765, 0.2386, 0.0735], ["O", "4e", 0.0763, 0.4165, 0.2212], ["O", "4e", 0.1386, 0.6347, 0.7162], ["O", "4e", 0.1607, 0.1098, 0.6168], ["O", "4e", 0.263, 0.4969, 0.8732], ["N", "4e", 0.2019, 0.0856, 0.9679], ["N", "4e", 0.2483, 0.7307, 0.5572], ["H", "4e", 0.0216, 0.6556, 0.4312], ["H", "4e", 0.2249, 0.6176, 0.0791], ["H", "4e", 0.4421, 0.1756, 0.2703], ["H", "4e", 0.4539, 0.1038, 0.5327]], "relaxed_in": "r²SCAN+rVV10", "starting_structure": "a measured one from the Crystallography Open Database", "slab": {"atoms": 240, "thickness_A": 22.7, "surface_cell": {"a": 5.9, "b": 17.76, "gamma": 90.0}}}, "values": {"surface_energy_J_per_m2": 0.24, "cleavage_energy_meV_per_A2": 29.6, "ionisation_energy_eV": 5.06, "electron_affinity_eV": 2.69, "ionisation_energy_hse06_eV": 6.22, "electron_affinity_hse06_eV": 2.29, "gap_at_face_eV": 2.37, "tensile_surface_stress_averaged_over_directions_N_per_m": 0.2, "outer_atoms_move_out_from_slab_middle_A": {"O": 0.01, "H": -0.01}, "moment_within_spheres_of_topmost_atoms_μB": {"Mn": 4.07}, "their_moment_within_spheres_in_the_crystal_μB": {"Mn": 4.06}}, "ground_state": {"method": "r²SCAN+rVV10", "program": "dft", "energy_above_hull_meV_per_atom": 172, "magnetic_order": "antiferromagnetic"}, "run_times": {"this_property": ["The learned potential PET-OMat, first guess at the structure, which DFT may not use (80 atoms): 41 s on 4 vCPUs (AMD EPYC).", "The learned potential PET-OMat, screening and relaxations of candidate slabs, 5 runs: from 8 s (at most 96 atoms) to 16 min (at most 200 atoms, 1 face) on 16 vCPUs (AMD EPYC), summing to 44 min.", "r²SCAN+rVV10 relaxation in a fixed cell, 6 runs (spin-polarised, cell with vacuum): from 1.8 min (80 atoms, 6 k-points, 7 steps) to 14 min (240 atoms, 3 k-points, 10 steps) on 16 vCPUs (Intel Xeon), summing to 35 min.", "r²SCAN+rVV10 single point, 12 runs (spin-polarised): from 25 s (80 atoms, 6 k-points, cell with vacuum) to 6.3 min (240 atoms, 8 k-points, cell with vacuum) on 16 vCPUs, summing to 25 min.", "r²SCAN+rVV10 single point with band energies, 4 runs (spin-polarised): from 27 s (80 atoms, 12 k-points, bands at 1 k-point) to 14 min (240 atoms, 8 k-points, bands at 18 k-points, cell with vacuum) on 16 vCPUs (Intel Xeon), summing to 33 min.", "HSE06 single point with band energies (80 atoms, 12 k-points, bands at 2 k-points, spin-polarised): 2.5 min on 32 vCPUs (Intel Xeon).", "HSE06 single point, 3 runs (spin-polarised, cell with vacuum): from 6.0 min (80 atoms, 6 k-points) to 21 min (160 atoms, 3 k-points) on 16 vCPUs (Intel Xeon), summing to 38 min.", "Together these used 48 vCPU-hours.", "These runs were for 3 cuts of its faces together."]}}